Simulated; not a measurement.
{"formula": "CuInSe2", "space_group": "I-42d", "property": "the elastic constants, and the bulk, shear and Young's moduli", "method": {"name": "small strains, starting from the crystal as relaxed in rev-vdW-DF2", "program": "VASP 6.6.1", "run_in": "rev-vdW-DF2", "as_run": ["VASP strained the relaxed crystal, in rev-vdW-DF2."], "in_general": "The cell is strained slightly along each independent direction, its atoms are relaxed, and the elastic constants are read from the stresses, in the ground state's own method and magnetic order. The moduli are Hill's means for a dense polycrystal at 0 K. They say how a perfect crystal gives at first, and nothing of when it yields or breaks. Our DFT code, VASP or ABINIT gives the forces and stresses, and our own scripts fit the constants to them. Outside our DFT code they also relax the atoms, and they correct VASP's stress for its cutoff."}, "notes": ["VASP strained the relaxed crystal, in rev-vdW-DF2."], "structure": {"cell": {"a": 5.832, "c": 11.743}, "sites": [["Cu", "4a", 0, 0, 0], ["In", "4b", 0, 0, 0.5], ["Se", "8d", 0.2178, 0.25, 0.125]], "relaxed_in": "rev-vdW-DF2", "starting_structure": "a measured one from the Crystallography Open Database"}, "values": {"bulk_modulus_in_GPa": 57, "shear_modulus_in_GPa": 20, "Young's_modulus_in_GPa": 55}, "notes_on_the_results": {"notes": ["Elastic constants in GPa (atoms relaxed under strains of about 2%, x along a and y in the plane of a and b): C₁₁ = 72.2, C₁₂ = 48.6, C₁₃ = 48.7, C₃₃ = 73.3, C₄₄ = 29.2, C₆₆ = 29.3.", "A polycrystal, by Hill's mean: bulk modulus 56.6 GPa, shear modulus 20.4 GPa, Young's modulus 54.7 GPa, Poisson's ratio 0.34."]}, "run_times": {"this_calculation": ["The learned potential PET-OMat, finite-difference Hessian to precondition DFT's relaxation, 4 runs (8 atoms): 9 to 15 s each on 4 vCPUs (AMD EPYC), summing to 44 s.", "VASP, rev-vdW-DF2 relaxation in a fixed cell for the elastic constants, 4 runs (8 atoms, 12×12×12 k-mesh, 3 steps): 9.8 to 23 min each on 16 vCPUs (AMD EPYC), summing to 66 min.", "Together these used 18 vCPU-hours."]}}